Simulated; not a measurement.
{"formula": "Sr2VO4", "space_group": "Pna2_1", "property": "altermagnetism and spin splitting", "method": {"name": "r²SCAN+U (U = 1 eV on V)", "program": "dft", "known_error": "Its classing of a given order agreed with a second analysis for all 137 antiferromagnets in our tests, and r²SCAN overstated the largest splitting by 40% in the one metal that we set against photoemission (Yang et al., arXiv:2405.12575)."}, "notes": ["A mean splitting is over a k-mesh with points where symmetry allows no splitting, which in our tests made it typically 5% too low, and can hide most of a small one.", "The search can miss an order that alternates from cell to cell, which would be no altermagnet. In our tests on 166 altermagnets that such a search had put below all other sorts of order, a missed one cut that lead by over 25% in a quarter of them, and lay below the altermagnet in two.", "The remaining notes are on the crystal's structure and ground state.", "r²SCAN+U can choose the wrong magnetic order, or give one to a crystal that really has none.", "A U can give moments to a compound with one d electron that really has none, as it does the metal SrVO₃, and VO₂, whose ions really pair."], "caution": "The crystal's structure or ground state is in some doubt; see the notes after the results.", "structure": {"cell": {"a": 14.03, "b": 5.805, "c": 10.136}, "sites": [["Sr", "4a", 0.0493, 0.2311, 0], ["Sr", "4a", 0.1205, 0.1903, 0.3569], ["Sr", "4a", 0.1301, 0.7292, 0.778], ["Sr", "4a", 0.2049, 0.6919, 0.1333], ["V", "4a", 0.0283, 0.2754, 0.6471], ["V", "4a", 0.2227, 0.6974, 0.4886], ["O", "4a", 0.0273, 0.4695, 0.2174], ["O", "4a", 0.012, 0.0647, 0.7693], ["O", "4a", 0.046, 0.7837, 0.0047], ["O", "4a", 0.1384, 0.3854, 0.5845], ["O", "4a", 0.1222, 0.8641, 0.5362], ["O", "4a", 0.2089, 0.4501, 0.9251], ["O", "4a", 0.1992, 1.14, 0.1315], ["O", "4a", 0.2426, 0.5074, 0.3535]], "relaxed_in": "r²SCAN+U (U = 1 eV on V)", "starting_structure": "a calculated one from the Materials Project"}, "values": {"is_altermagnet": true, "largest_spin_moment_within_a_sphere_μB": 0.72, "wave_type": "d", "mean_splitting_in_the_top_1_eV_of_filled_states_eV": 0.001, "mean_splitting_in_the_bottom_1_eV_of_empty_states_eV": 0.002, "largest_splitting_in_those_filled_states_eV": 0.005, "is_clearly_below_other_sorts_of_order": true, "best_other_order_less_best_altermagnet_meV_per_magnetic_atom": 0.7}, "ground_state": {"method": "r²SCAN+U", "program": "dft", "energy_above_hull_meV_per_atom": 8, "magnetic_order": "antiferromagnetic"}, "notes_on_the_results": {"notes": ["In the calculated order, spins are parallel out to 4.61 Å, and opposed in half of the V1–V2 pairs at 4.94 Å and in all at 5.34 Å. An element's sites are numbered as they come in the structure. The real crystal's pattern can be another.", "It is an altermagnet, of d-wave type. No translation or inversion takes one spin's atoms to the other's, but a glide reflection does. So the two spins' bands are split, with a sign that changes across two surfaces through Γ. Of the orders that were searched, the best that isn't an altermagnet lies 0.7 meV per V higher.", "The splittings leave out spin–orbit coupling, and are between each band and the same band of the other spin at its k-point. The largest splitting found in the top 1 eV of the filled states is 0.005 eV, between −0.29 and −0.29 eV from the valence top, at a point near k = (0.25, 0.1, 0.17). Bands are paired in order of energy, which understates a splitting where they cross. Here k is in the reciprocal axes of the conventional cell.", "The remaining notes are on the crystal's structure and ground state.", "The crystal's relaxation moved far from the starting structure.", "Another structure of this formula, a measured one (COD 1008477) in space group I4/mmm, lies 8 meV per atom below the crystal."]}}